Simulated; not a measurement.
{"material": "ScIr₂ on H-terminated diamond(001)", "family": "contacts to diamond", "design": {"semiconductor": "diamond", "face": "(001)", "contact": "ScIr2", "termination": "H"}, "name": "ScIr₂ on H-terminated diamond(001)", "semiconductor": "diamond", "semiconductor_face": "(001)", "contact": "ScIr2", "contact_structure": "relaxed from COD 2310175", "contact_space_group": "Fd-3m", "spin": "none, so any magnetic order is left out", "terminating_element": "H", "segregated_element": null, "method": "Periodic cells of alternating semiconductor and contact, each with two interfaces and its own orientation of the contact, which takes the strain. The learned potential PET-MAD chose each cell's endings and arrangement. Our DFT code then relaxed all but the semiconductor's middle in r²SCAN (PAW, 480 eV). A barrier joins r²SCAN's Fermi level to the bulk's HSE06 band edges through the electrostatic potential in that middle, with spin–orbit coupling in the valence edge. It and the interface energy are means of the cell's two interfaces. The interface energy is against the bulk semiconductor and the strained contact, whose strain energy is the learned potential's, at the chemical potentials given, which are in the middle of any range that is left free, and against the pure element for any added atoms. That with no reservoir has each cell at the potentials that favour it least, of those that the two crystals allow. A relaxation has settled once its forces are under 0.12 eV/Å and the next step promises under 0.03 eV, or once they are under 0.35 eV/Å and two steps have gained under 0.03 eV.", "check_against_measurements": {"summary": "This method failed its comparison with measurements on such contacts. Against published hole barriers of 38 contacts on bare or terminated diamond, it was 0.62 eV off (root mean square), and 0.31 eV too high on average. The difference between two contacts or terminations was 0.66 eV off, which ties with the 0.67 eV of predicting none. Compounds and interface energies are unchecked. That comparison came before terminated faces were made to keep their order, and a rerun of most of those cases was no better. The calculated gap is 5.30 eV, against a measured 5.47 (as quoted by Baumann and Nemanich, Journal of Applied Physics 83, 2072, 1998). So these values are this method's, and aren't known to be a real contact's.", "properties": {}}, "notes": ["every interface is clean and at 0 K; the search lets the outer 3 to 4 Å of each crystal mix, which for a reactive metal can take up most or all of the contact, as that may be only 11 Å thick", "the search is short and can miss the lowest arrangement, and the barriers have no image lowering or band bending", "the k-mesh is shifted to leave out the zone's centre, so states at a band's very edge aren't sampled; a negative barrier means that the Fermi level lies in the band, and its size is rough", "VASP supplied the band edges' small steps from the k-mesh to the true extrema, and the spin–orbit shift", "each face has one terminating atom for each of its outer atoms, and the search favoured arrangements that keep that layer on it under the contact"], "electron_barrier_eV": 4.19, "hole_barrier_eV": 1.11, "hse06_band_gap_eV": 5.3, "interface_energy_J_per_m2": 1.82, "interface_energy_with_no_reservoir_J_per_m2": 2.14, "values_are": "means over the cells", "cells_without_a_result": 0, "barrier_standard_error_eV": 0.18, "barrier_standard_error_is": "from these cells' scatter", "chemical_potentials_against_the_elements_eV": {"C": 0.0, "Sc": -1.24, "Ir": -0.62}, "cells": [{"contact_face": "(110)", "contact_strains_percent": [2.6, -3.2], "area_angstrom2": 38.0, "formula": "C132H12Ir22Sc12", "electron_barrier_eV": 4.37, "hole_barrier_eV": 0.93, "interface_energy_J_per_m2": 1.71, "k_mesh": [6, 4, 1], "largest_force_eV_per_angstrom": 0.241, "relaxation_settled": true, "thickest_mixed_layer_angstrom": 0.0, "contact_atoms": 34, "contact_atoms_over_3.6_angstrom_from_the_semiconductors": 34, "structure_from_the_learned_potential": {"lattice_angstrom": [[5.035, 0.0, 0.0], [0.0, 7.553, 0.0], [2.563, 2.48, 38.168]], "species": ["Sc", "Sc", "Ir", "Ir", "Ir", "Ir", "Sc", "Ir", "Sc", "Ir", "H", "H", "H", "H", "H", "H", "C", "C", "C", "C", "C", "C", "C", "C", "C", "C", "C", "C", "C", "C", "C", "C", "C", "C", "C", "C", "C", "C", "C", "C", "C", "C", "C", "C", "C", "C", "C", "C", "C", "C", "C", "C", "C", "C", "C", "C", "C", "C", "C", "C", "C", "C", "C", "C", "C", "C", "C", "C", "C", "C", "C", "C", "C", "C", "C", "C", "C", "C", "C", "C", "C", "C", "C", "C", "C", "C", "C", "C", "C", "C", "C", "C", "C", "C", "C", "C", "C", "C", "C", "C", "C", "C", "C", "C", "C", "C", "C", "C", "C", "C", "C", "C", "C", "C", "C", "C", "C", "C", "C", "C", "C", "C", "C", "C", "C", "C", "C", "C", "C", "C", "C", "C", "C", "C", "C", "C", "C", "C", "C", "C", "C", "C", "C", "C", "C", "C", "C", "C", "H", "H", "H", "H", "H", "H", "Sc", "Ir", "Ir", "Sc", "Ir", "Ir", "Ir", "Ir", "Sc", "Sc", "Ir", "Ir", "Sc", "Ir", "Sc", "Ir", "Ir", "Ir", "Sc", "Ir", "Sc", "Ir", "Ir", "Ir"], "cartesian_positions_angstrom": [[2.656, 0.302, -14.895], [0.139, 2.106, -14.885], [1.602, 5.195, -14.87], [4.121, 4.754, -14.861], [0.085, 6.713, -13.336], [2.599, 3.249, -13.312], [2.642, 5.988, -12.479], [3.868, 1.193, -12.47], [0.123, 3.97, -12.452], [1.352, 1.202, -12.468], [1.239, 1.261, -9.841], [3.809, 6.316, -9.831], [3.778, 3.76, -9.833], [1.225, 6.318, -9.834], [3.808, 1.261, -9.832], [1.272, 3.761, -9.827], [0.813, 1.262, -8.83], [4.232, 3.775, -8.831], [4.229, 6.298, -8.817], [0.807, 6.3, -8.821], [4.235, 1.263, -8.822], [0.813, 3.776, -8.827], [3.871, 5.034, -8.022], [1.167, 5.038, -8.02], [3.874, 0.006, -8.016], [3.878, 2.521, -8.016], [1.167, 0.006, -8.017], [1.173, 2.516, -8.018], [2.519, 5.038, -7.211], [2.525, 2.517, -7.209], [2.52, 0.002, -7.21], [5.038, 0.004, -7.026], [5.036, 5.039, -7.029], [0.008, 2.521, -7.028], [2.517, 6.298, -6.282], [2.519, 1.259, -6.28], [2.523, 3.778, -6.285], [0.001, 1.262, -6.175], [5.034, 6.298, -6.178], [5.04, 3.779, -6.179], [3.762, 6.294, -5.34], [1.276, 1.26, -5.34], [1.28, 3.779, -5.343], [3.763, 1.26, -5.34], [1.271, 6.296, -5.34], [3.767, 3.779, -5.343], [1.272, 0.002, -4.45], [3.764, 0.001, -4.451], [3.763, 2.52, -4.452], [1.272, 2.52, -4.452], [1.272, 5.037, -4.452], [3.763, 5.036, -4.451], [2.518, 0.0, -3.561], [2.518, 2.518, -3.561], [2.518, 5.036, -3.561], [0.0, 0.0, -3.561], [0.0, 2.518, -3.561], [0.0, 5.036, -3.561], [2.518, 1.259, -2.67], [2.518, 3.777, -2.67], [2.518, 6.294, -2.67], [0.0, 1.259, -2.67], [0.0, 3.777, -2.67], [5.036, 6.294, -2.67], [3.777, 6.294, -1.78], [3.777, 1.259, -1.78], [3.777, 3.777, -1.78], [1.259, 6.294, -1.78], [1.259, 1.259, -1.78], [1.259, 3.777, -1.78], [3.777, 7.553, -0.89], [3.777, 2.518, -0.89], [3.777, 5.036, -0.89], [1.259, 7.553, -0.89], [1.259, 2.518, -0.89], [1.259, 5.036, -0.89], [0.0, 5.036, 0.0], [0.0, 0.0, 0.0], [0.0, 2.518, 0.0], [2.518, 5.036, 0.0], [2.518, 0.0, 0.0], [2.518, 2.518, 0.0], [0.0, 6.294, 0.89], [0.0, 1.259, 0.89], [0.0, 3.777, 0.89], [2.518, 6.294, 0.89], [2.518, 1.259, 0.89], [2.518, 3.777, 0.89], [1.259, 3.777, 1.78], [1.259, 6.294, 1.78], [1.259, 1.259, 1.78], [3.777, 3.777, 1.78], [3.777, 6.294, 1.78], [3.777, 1.259, 1.78], [1.259, 5.036, 2.67], [1.259, 7.553, 2.67], [1.259, 2.518, 2.67], [3.777, 5.036, 2.67], [3.777, 7.553, 2.67], [3.777, 2.518, 2.67], [2.518, 2.518, 3.561], [2.518, 5.036, 3.561], [2.518, 0.0, 3.561], [5.036, 2.518, 3.561], [5.036, 5.036, 3.561], [5.036, 0.0, 3.561], [2.515, 3.777, 4.444], [2.516, 1.259, 4.444], [2.517, 6.294, 4.442], [-0.0, 6.294, 4.456], [5.036, 1.258, 4.457], [5.034, 3.777, 4.455], [1.274, 1.26, 5.342], [1.271, 3.771, 5.339], [1.275, 6.296, 5.336], [3.76, 6.299, 5.336], [3.76, 3.774, 5.336], [3.76, 1.258, 5.34], [1.274, 7.554, 6.229], [1.272, 2.515, 6.232], [1.275, 5.035, 6.221], [3.762, 5.035, 6.22], [3.76, 7.554, 6.231], [3.762, 2.517, 6.229], [5.034, 2.519, 7.071], [0.0, 7.552, 7.067], [5.036, 5.037, 7.058], [2.519, 5.036, 7.162], [2.517, 7.551, 7.174], [2.518, 2.519, 7.172], [5.041, 6.291, 7.916], [5.038, 1.259, 7.917], [5.039, 3.782, 7.915], [2.521, 6.289, 8.096], [2.524, 3.782, 8.095], [2.518, 1.261, 8.096], [1.166, 1.258, 8.908], [1.168, 6.302, 8.904], [3.874, 6.303, 8.904], [1.17, 3.779, 8.907], [3.871, 1.257, 8.906], [3.874, 3.775, 8.909], [0.81, 2.519, 9.72], [4.23, 5.04, 9.706], [0.809, 5.042, 9.71], [4.23, 0.003, 9.724], [4.228, 2.513, 9.718], [0.81, 0.003, 9.719], [1.269, 2.506, 10.72], [3.774, 2.494, 10.719], [3.8, 0.005, 10.733], [3.807, 5.058, 10.72], [1.226, 5.055, 10.724], [1.234, 7.56, 10.731], [0.171, 2.668, 13.349], [1.397, 7.458, 13.379], [3.912, 7.448, 13.385], [2.692, 4.685, 13.382], [2.643, 1.956, 14.213], [0.133, 5.41, 14.237], [4.173, 3.45, 15.759], [1.652, 3.898, 15.784], [0.183, 0.804, 15.787], [2.702, 6.554, 15.796], [2.618, 1.734, 16.881], [0.09, 5.607, 16.9], [0.207, 2.71, 18.274], [1.521, 7.315, 18.281], [2.724, 4.646, 18.28], [4.04, 7.598, 18.295], [0.085, 5.572, 19.543], [2.599, 1.798, 19.526], [2.723, 6.49, 20.795], [4.042, 3.538, 20.781], [0.206, 0.869, 20.795], [1.525, 3.826, 20.792], [2.612, 1.832, 22.17], [0.095, 5.514, 22.189]]}, "structure_relaxed_in_r2scan": {"lattice_angstrom": [[5.035, 0.0, 0.0], [0.0, 7.553, 0.0], [2.549, 2.486, 38.334]], "species": ["Sc", "Sc", "Ir", "Ir", "Ir", "Ir", "Sc", "Ir", "Sc", "Ir", "H", "H", "H", "H", "H", "H", "C", "C", "C", "C", "C", "C", "C", "C", "C", "C", "C", "C", "C", "C", "C", "C", "C", "C", "C", "C", "C", "C", "C", "C", "C", "C", "C", "C", "C", "C", "C", "C", "C", "C", "C", "C", "C", "C", "C", "C", "C", "C", "C", "C", "C", "C", "C", "C", "C", "C", "C", "C", "C", "C", "C", "C", "C", "C", "C", "C", "C", "C", "C", "C", "C", "C", "C", "C", "C", "C", "C", "C", "C", "C", "C", "C", "C", "C", "C", "C", "C", "C", "C", "C", "C", "C", "C", "C", "C", "C", "C", "C", "C", "C", "C", "C", "C", "C", "C", "C", "C", "C", "C", "C", "C", "C", "C", "C", "C", "C", "C", "C", "C", "C", "C", "C", "C", "C", "C", "C", "C", "C", "C", "C", "C", "C", "C", "C", "C", "C", "C", "C", "H", "H", "H", "H", "H", "H", "Sc", "Ir", "Ir", "Sc", "Ir", "Ir", "Ir", "Ir", "Sc", "Sc", "Ir", "Ir", "Sc", "Ir", "Sc", "Ir", "Ir", "Ir", "Sc", "Ir", "Sc", "Ir", "Ir", "Ir"], "cartesian_positions_angstrom": [[2.667, 0.296, -14.972], [0.149, 2.1, -14.963], [1.566, 5.151, -14.99], [4.085, 4.786, -14.974], [0.087, 6.731, -13.483], [2.6, 3.214, -13.469], [2.632, 5.996, -12.593], [3.868, 1.189, -12.568], [0.113, 3.931, -12.556], [1.352, 1.192, -12.56], [1.236, 1.259, -9.85], [3.81, 6.31, -9.845], [3.779, 3.766, -9.836], [1.221, 6.312, -9.842], [3.812, 1.257, -9.84], [1.263, 3.759, -9.836], [0.814, 1.26, -8.837], [4.226, 3.778, -8.83], [4.224, 6.296, -8.827], [0.808, 6.298, -8.825], [4.232, 1.258, -8.827], [0.813, 3.773, -8.831], [3.864, 5.036, -8.022], [1.168, 5.036, -8.025], [3.866, 0.002, -8.019], [3.869, 2.516, -8.022], [1.169, 0.006, -8.021], [1.174, 2.513, -8.023], [2.516, 5.035, -7.215], [2.521, 2.52, -7.213], [2.517, -0.0, -7.213], [5.036, 0.001, -7.029], [5.035, 5.034, -7.03], [0.004, 2.52, -7.033], [2.516, 6.294, -6.287], [2.52, 1.26, -6.287], [2.52, 3.778, -6.286], [0.002, 1.261, -6.179], [5.035, 6.295, -6.18], [5.036, 3.775, -6.178], [3.762, 6.294, -5.343], [1.274, 1.259, -5.341], [1.273, 3.777, -5.341], [3.765, 1.258, -5.34], [1.27, 6.294, -5.341], [3.765, 3.779, -5.339], [1.273, 0.0, -4.451], [3.763, -0.002, -4.451], [3.763, 2.518, -4.451], [1.273, 2.518, -4.451], [1.273, 5.036, -4.451], [3.762, 5.038, -4.45], [2.518, 0.0, -3.561], [2.518, 2.518, -3.561], [2.518, 5.036, -3.561], [0.0, 0.0, -3.561], [0.0, 2.518, -3.561], [0.0, 5.036, -3.561], [2.518, 1.259, -2.67], [2.518, 3.777, -2.67], [2.518, 6.294, -2.67], [0.0, 1.259, -2.67], [0.0, 3.777, -2.67], [5.036, 6.294, -2.67], [3.777, 6.294, -1.78], [3.777, 1.259, -1.78], [3.777, 3.777, -1.78], [1.259, 6.294, -1.78], [1.259, 1.259, -1.78], [1.259, 3.777, -1.78], [3.777, 7.553, -0.89], [3.777, 2.518, -0.89], [3.777, 5.036, -0.89], [1.259, 7.553, -0.89], [1.259, 2.518, -0.89], [1.259, 5.036, -0.89], [0.0, 5.036, 0.0], [0.0, 0.0, 0.0], [0.0, 2.518, 0.0], [2.518, 5.036, 0.0], [2.518, 0.0, 0.0], [2.518, 2.518, 0.0], [0.0, 6.294, 0.89], [0.0, 1.259, 0.89], [0.0, 3.777, 0.89], [2.518, 6.294, 0.89], [2.518, 1.259, 0.89], [2.518, 3.777, 0.89], [1.259, 3.777, 1.78], [1.259, 6.294, 1.78], [1.259, 1.259, 1.78], [3.777, 3.777, 1.78], [3.777, 6.294, 1.78], [3.777, 1.259, 1.78], [1.259, 5.036, 2.67], [1.259, 7.553, 2.67], [1.259, 2.518, 2.67], [3.777, 5.036, 2.67], [3.777, 7.553, 2.67], [3.777, 2.518, 2.67], [2.518, 2.518, 3.561], [2.518, 5.036, 3.561], [2.518, 0.0, 3.561], [5.036, 2.518, 3.561], [5.036, 5.036, 3.561], [5.036, 0.0, 3.561], [2.517, 3.777, 4.445], [2.518, 1.259, 4.445], [2.517, 6.294, 4.445], [-0.001, 6.294, 4.455], [5.034, 1.259, 4.456], [5.035, 3.776, 4.455], [1.273, 1.258, 5.34], [1.273, 3.777, 5.34], [1.273, 6.295, 5.34], [3.762, 6.293, 5.34], [3.761, 3.778, 5.34], [3.761, 1.258, 5.342], [1.273, 7.553, 6.232], [1.273, 2.518, 6.228], [1.275, 5.036, 6.229], [3.759, 5.035, 6.231], [3.761, 7.552, 6.231], [3.761, 2.519, 6.229], [5.035, 2.519, 7.065], [-0.001, 7.554, 7.068], [5.035, 5.034, 7.064], [2.516, 5.034, 7.179], [2.518, 7.554, 7.178], [2.517, 2.518, 7.175], [5.036, 6.292, 7.915], [5.036, 1.262, 7.917], [5.036, 3.777, 7.918], [2.516, 6.294, 8.104], [2.517, 3.774, 8.106], [2.518, 1.261, 8.104], [1.169, 1.256, 8.91], [1.167, 6.3, 8.91], [3.867, 6.301, 8.907], [1.168, 3.777, 8.914], [3.868, 1.254, 8.909], [3.867, 3.775, 8.912], [0.813, 2.516, 9.721], [4.231, 5.039, 9.708], [0.814, 5.039, 9.718], [4.228, -0.0, 9.723], [4.225, 2.514, 9.719], [0.81, 0.002, 9.723], [1.267, 2.505, 10.725], [3.778, 2.503, 10.724], [3.807, -0.001, 10.735], [3.817, 5.053, 10.726], [1.227, 5.053, 10.734], [1.232, 7.553, 10.735], [0.152, 2.636, 13.401], [1.392, 7.448, 13.402], [3.907, 7.447, 13.416], [2.671, 4.701, 13.436], [2.636, 1.919, 14.311], [0.127, 5.434, 14.323], [4.123, 3.49, 15.814], [1.604, 3.857, 15.833], [0.187, 0.802, 15.805], [2.706, 6.554, 15.813], [2.618, 1.723, 16.954], [0.099, 5.626, 16.961], [0.233, 2.71, 18.299], [1.535, 7.306, 18.346], [2.752, 4.648, 18.302], [4.054, 7.602, 18.348], [0.104, 5.57, 19.591], [2.621, 1.792, 19.582], [2.749, 6.489, 20.872], [4.053, 3.53, 20.82], [0.232, 0.873, 20.869], [1.536, 3.828, 20.826], [2.614, 1.853, 22.212], [0.096, 5.502, 22.219]]}}, {"contact_face": "(100)", "contact_strains_percent": [-3.2, -3.2], "area_angstrom2": 25.4, "formula": "C84H8Ir12Sc7", "electron_barrier_eV": 4.01, "hole_barrier_eV": 1.29, "interface_energy_J_per_m2": 1.92, "k_mesh": [6, 6, 1], "largest_force_eV_per_angstrom": 0.248, "relaxation_settled": true, "thickest_mixed_layer_angstrom": 0.0, "contact_atoms": 19, "contact_atoms_over_3.6_angstrom_from_the_semiconductors": 17, "structure_from_the_learned_potential": {"lattice_angstrom": [[5.035, 0.0, 0.0], [0.0, 5.035, 0.0], [1.266, 1.303, 34.754]], "species": ["Ir", "Ir", "Sc", "Ir", "Ir", "Sc", "H", "H", "H", "H", "C", "C", "C", "C", "C", "C", "C", "C", "C", "C", "C", "C", "C", "C", "C", "C", "C", "C", "C", "C", "C", "C", "C", "C", "C", "C", "C", "C", "C", "C", "C", "C", "C", "C", "C", "C", "C", "C", "C", "C", "C", "C", "C", "C", "C", "C", "C", "C", "C", "C", "C", "C", "C", "C", "C", "C", "C", "C", "C", "C", "C", "C", "C", "C", "C", "C", "C", "C", "C", "C", "C", "C", "C", "C", "C", "C", "C", "C", "C", "C", "C", "C", "C", "C", "H", "H", "H", "H", "Sc", "Ir", "Ir", "Sc", "Ir", "Ir", "Sc", "Ir", "Ir", "Sc", "Ir", "Ir", "Sc"], "cartesian_positions_angstrom": [[3.758, 3.971, -14.487], [1.262, 3.579, -14.473], [-0.008, 1.254, -13.784], [2.329, 0.069, -12.609], [2.709, 2.45, -12.607], [0.005, 3.772, -11.956], [3.792, 1.242, -9.824], [1.256, 1.237, -9.827], [3.728, 3.761, -9.807], [1.307, 3.764, -9.807], [0.815, 1.245, -8.825], [4.232, 1.251, -8.821], [4.225, 3.766, -8.821], [0.814, 3.764, -8.82], [3.875, -0.007, -8.011], [3.874, 2.508, -8.01], [1.168, 2.504, -8.011], [1.168, -0.009, -8.013], [2.519, -0.008, -7.208], [2.522, 2.508, -7.202], [0.002, 2.512, -7.022], [5.04, 5.027, -7.022], [2.516, 1.248, -6.276], [2.52, 3.769, -6.278], [5.033, 1.251, -6.173], [5.036, 3.768, -6.171], [1.274, 3.776, -5.334], [3.761, 1.251, -5.333], [3.764, 3.769, -5.334], [1.27, 1.257, -5.335], [1.272, -0.001, -4.448], [3.763, 2.51, -4.448], [1.274, 2.517, -4.45], [3.764, -0.009, -4.447], [2.518, 2.518, -3.561], [2.518, 0.0, -3.561], [0.0, 2.518, -3.561], [0.0, 0.0, -3.561], [2.518, 3.777, -2.67], [2.518, 1.259, -2.67], [0.0, 3.777, -2.67], [0.0, 1.259, -2.67], [3.777, 1.259, -1.78], [3.777, 3.777, -1.78], [1.259, 1.259, -1.78], [1.259, 3.777, -1.78], [3.777, 2.518, -0.89], [3.777, 5.036, -0.89], [1.259, 2.518, -0.89], [1.259, 5.036, -0.89], [0.0, 0.0, 0.0], [0.0, 2.518, 0.0], [2.518, 0.0, 0.0], [2.518, 2.518, 0.0], [0.0, 1.259, 0.89], [0.0, 3.777, 0.89], [2.518, 1.259, 0.89], [2.518, 3.777, 0.89], [1.259, 3.777, 1.78], [1.259, 1.259, 1.78], [3.777, 3.777, 1.78], [3.777, 1.259, 1.78], [1.259, 0.0, 2.67], [1.259, 2.518, 2.67], [3.777, 0.0, 2.67], [3.777, 2.518, 2.67], [2.518, 2.518, 3.561], [2.518, 0.0, 3.561], [5.036, 2.518, 3.561], [5.036, 0.0, 3.561], [-0.003, 3.792, 4.448], [-0.003, 1.244, 4.451], [2.516, 3.789, 4.448], [2.514, 1.247, 4.45], [1.257, 3.796, 5.335], [3.774, 3.792, 5.337], [3.772, 1.243, 5.337], [1.256, 1.246, 5.339], [3.776, 2.518, 6.175], [1.256, 2.522, 6.173], [3.777, 5.035, 6.281], [1.261, 5.036, 6.281], [2.517, 2.522, 7.023], [-0.004, 2.518, 7.026], [5.034, 0.001, 7.208], [2.521, 5.034, 7.206], [2.517, 3.683, 8.011], [0.003, 1.356, 8.01], [5.037, 3.682, 8.015], [2.518, 1.356, 8.007], [3.774, 3.327, 8.821], [3.776, 1.704, 8.818], [1.264, 3.327, 8.823], [1.262, 1.713, 8.819], [3.773, 3.828, 9.805], [3.783, 1.2, 9.802], [1.263, 3.778, 9.82], [1.273, 1.27, 9.821], [3.784, 2.518, 11.966], [2.472, 4.877, 12.611], [0.091, 0.222, 12.624], [1.28, 2.529, 13.795], [3.985, 3.78, 14.458], [3.598, 1.239, 14.524], [1.275, 0.018, 15.551], [0.025, 2.366, 16.41], [2.55, 2.742, 16.435], [3.79, 0.034, 17.38], [1.456, 1.271, 18.324], [1.081, 3.796, 18.359], [3.779, 2.556, 19.212]]}, "structure_relaxed_in_r2scan": {"lattice_angstrom": [[5.035, 0.0, 0.0], [0.0, 5.035, 0.0], [1.269, 1.283, 34.886]], "species": ["Ir", "Ir", "Sc", "Ir", "Ir", "Sc", "H", "H", "H", "H", "C", "C", "C", "C", "C", "C", "C", "C", "C", "C", "C", "C", "C", "C", "C", "C", "C", "C", "C", "C", "C", "C", "C", "C", "C", "C", "C", "C", "C", "C", "C", "C", "C", "C", "C", "C", "C", "C", "C", "C", "C", "C", "C", "C", "C", "C", "C", "C", "C", "C", "C", "C", "C", "C", "C", "C", "C", "C", "C", "C", "C", "C", "C", "C", "C", "C", "C", "C", "C", "C", "C", "C", "C", "C", "C", "C", "C", "C", "C", "C", "C", "C", "C", "C", "H", "H", "H", "H", "Sc", "Ir", "Ir", "Sc", "Ir", "Ir", "Sc", "Ir", "Ir", "Sc", "Ir", "Ir", "Sc"], "cartesian_positions_angstrom": [[3.765, 3.953, -14.562], [1.273, 3.6, -14.563], [-0.0, 1.259, -13.844], [2.319, 0.061, -12.682], [2.72, 2.457, -12.684], [0.002, 3.777, -11.986], [3.792, 1.263, -9.839], [1.252, 1.258, -9.849], [3.737, 3.773, -9.828], [1.299, 3.782, -9.825], [0.816, 1.258, -8.843], [4.228, 1.26, -8.833], [4.223, 3.777, -8.836], [0.814, 3.775, -8.833], [3.87, 0.001, -8.026], [3.868, 2.518, -8.026], [1.168, 2.512, -8.027], [1.168, 0.003, -8.028], [2.518, 0.001, -7.221], [2.518, 2.518, -7.218], [0.001, 2.519, -7.034], [5.038, 5.03, -7.032], [2.516, 1.258, -6.29], [2.516, 3.779, -6.291], [5.033, 1.258, -6.183], [5.034, 3.774, -6.178], [1.271, 3.777, -5.344], [3.762, 1.257, -5.343], [3.761, 3.776, -5.344], [1.269, 1.259, -5.344], [1.273, 0.0, -4.453], [3.763, 2.517, -4.453], [1.272, 2.518, -4.453], [3.762, -0.002, -4.452], [2.518, 2.518, -3.561], [2.518, 0.0, -3.561], [0.0, 2.518, -3.561], [0.0, 0.0, -3.561], [2.518, 3.777, -2.67], [2.518, 1.259, -2.67], [0.0, 3.777, -2.67], [0.0, 1.259, -2.67], [3.777, 1.259, -1.78], [3.777, 3.777, -1.78], [1.259, 1.259, -1.78], [1.259, 3.777, -1.78], [3.777, 2.518, -0.89], [3.777, 5.036, -0.89], [1.259, 2.518, -0.89], [1.259, 5.036, -0.89], [0.0, 0.0, 0.0], [0.0, 2.518, 0.0], [2.518, 0.0, 0.0], [2.518, 2.518, 0.0], [0.0, 1.259, 0.89], [0.0, 3.777, 0.89], [2.518, 1.259, 0.89], [2.518, 3.777, 0.89], [1.259, 3.777, 1.78], [1.259, 1.259, 1.78], [3.777, 3.777, 1.78], [3.777, 1.259, 1.78], [1.259, 0.0, 2.67], [1.259, 2.518, 2.67], [3.777, 0.0, 2.67], [3.777, 2.518, 2.67], [2.518, 2.518, 3.561], [2.518, 0.0, 3.561], [5.036, 2.518, 3.561], [5.036, 0.0, 3.561], [-0.005, 3.79, 4.453], [-0.005, 1.245, 4.453], [2.516, 3.791, 4.452], [2.516, 1.245, 4.452], [1.256, 3.793, 5.34], [3.773, 3.789, 5.345], [3.772, 1.245, 5.345], [1.256, 1.246, 5.342], [3.773, 2.517, 6.181], [1.255, 2.52, 6.175], [3.773, 5.035, 6.291], [1.256, 5.037, 6.289], [2.512, 2.518, 7.031], [-0.002, 2.518, 7.031], [5.033, -0.001, 7.219], [2.514, 5.034, 7.219], [2.516, 3.685, 8.025], [-0.001, 1.349, 8.024], [5.032, 3.685, 8.027], [2.516, 1.35, 8.024], [3.773, 3.33, 8.838], [3.775, 1.703, 8.836], [1.257, 3.329, 8.832], [1.258, 1.706, 8.831], [3.769, 3.819, 9.829], [3.78, 1.22, 9.828], [1.258, 3.765, 9.838], [1.256, 1.27, 9.836], [3.791, 2.524, 11.976], [2.475, 4.864, 12.667], [0.08, 0.226, 12.675], [1.274, 2.533, 13.831], [3.966, 3.798, 14.538], [3.613, 1.255, 14.561], [1.272, 0.019, 15.586], [0.011, 2.36, 16.479], [2.53, 2.724, 16.478], [3.785, 0.022, 17.434], [1.451, 1.285, 18.395], [1.086, 3.805, 18.392], [3.787, 2.541, 19.284]]}}], "notes_on_the_results": {"notes": ["the search could add or remove atoms at the chemical potentials given, as if from a reservoir, and the interface energy includes what that gained; had the two crystals been their only source, with pure elements left over, the same cells would give 2.14 J/m², or less if those elements reacted in turn"]}, "run_times": ["structure search with the learned potential PET-MAD, 2 runs (111 to 178 atoms): 568 to 887 s each on 16 vCPUs (AMD EPYC).", "r²SCAN relaxation in our DFT code, 2 runs (111 to 178 atoms): 166 to 350 s each on 16 vCPUs (Intel Xeon).", "r²SCAN single point in our DFT code, 2 runs (111 to 178 atoms): 248 to 820 s each on 16 vCPUs (Intel Xeon)."]}